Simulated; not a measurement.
{"formula": "C12H9ClMnN8", "space_group": "P-1", "property": "relaxed structure and formation energy", "method": {"name": "r²SCAN+rVV10", "program": "dft", "known_error": "On molecular and organic crystals with hydrogen in our tests, none with a Hubbard U, it put 14 formation energies 0.1 eV per atom below their measured enthalpies, and made volumes 5% too small, on average. Its competing phases and elements may have used any of our builds. Put on one zero, their energies agreed within 0.13 meV per atom in nine of ten, but about one magnetic run in fifty ended in another state."}, "notes": ["The hull is built from a list of measured and predicted phases of these elements, in the same method. Most of those were relaxed by a learned potential and then loosely by DFT, which in a few left the potential's cell as it was.", "In our tests the cohesive energies of 22 transition metals missed by 0.4 eV per atom on average, and a compound carries its elements' errors in proportion.", "The formation energy leaves out zero-point energy, which matters with so much hydrogen.", "An organic compound can lie far above the hull and still keep, since its bonds change only over high barriers.", "The groups are judged by their atoms' distances, and leave out bonds to metals.", "A label such as C1 counts that element's sites, in the structure's order.", "The formation energy is relative to antiferromagnetic δ-Mn (lower in r²SCAN+rVV10 than its usual form), graphite, N₂ molecules, H₂ molecules and Cl₂ molecules.", "Our list of phases has no other structure of this formula, so none was compared.", "r²SCAN makes azides too stable beside N₂. In our tests without dispersion, 11 metal azides all came out below their measured formation enthalpies (Gray and Waddington, 1956, Proc. R. Soc. Lond. A 235, 106), by 0.5 to 1.1 eV for each N₃ group. So an azide can seem stable though the real one would release energy by giving off N₂.", "Its gap is called direct or indirect in the zone of the magnetic cell, which is twice as large as the crystal's primitive cell and folds its bands.", "Without a U, the gap in r²SCAN+rVV10 of a compound with moments on an open d shell can be several times too narrow.", "r²SCAN+rVV10 can choose the wrong magnetic order, or give one to a crystal that really has none."], "structure": {"cell": {"a": 7.184, "b": 9.774, "c": 10.199, "alpha": 99.81, "beta": 91.33, "gamma": 104.46}, "sites": [["Mn", "2i", 0.2168, 0.1212, 0.4799], ["C", "2i", 0.0499, 0.3381, 0.1417], ["C", "2i", 0.0351, 0.2408, 0.2296], ["C", "2i", 0.078, 0.8999, 0.8087], ["C", "2i", 0.0495, 0.7062, 0.9827], ["C", "2i", 0.1729, 0.4086, 0.418], ["C", "2i", 0.1813, 0.939, 0.9315], ["C", "2i", 0.1677, 0.8448, 0.0206], ["C", "2i", 0.2711, 0.4499, 0.5501], ["C", "2i", 0.3072, 0.5911, 0.6179], ["C", "2i", 0.405, 0.3795, 0.7262], ["C", "2i", 0.3927, 0.6254, 0.7467], ["C", "2i", 0.4413, 0.5176, 0.8016], ["N", "2i", 0.0475, 0.8962, 0.4136], ["N", "2i", 0.1043, 0.7983, 0.3574], ["N", "2i", 0.1296, 0.2767, 0.3579], ["N", "2i", 0.1582, 0.7031, 0.3032], ["N", "2i", 0.3214, 0.3457, 0.603], ["N", "2i", 0.3815, 0.063, 0.629], ["N", "2i", 0.4133, 0.0807, 0.3317], ["N", "2i", 0.4836, 0.9909, 0.6468], ["H", "2i", 0.1403, 0.4467, 0.1695], ["H", "2i", 0.0883, 0.976, 0.7418], ["H", "2i", 0.0352, 0.6333, 0.0531], ["H", "2i", 0.1358, 0.4938, 0.3747], ["H", "2i", 0.2461, 0.8798, 0.1174], ["H", "2i", 0.269, 0.6718, 0.5694], ["H", "2i", 0.4438, 0.2926, 0.7642], ["H", "2i", 0.49, 0.4599, 0.0986], ["H", "2i", 0.4229, 0.7346, 0.8012], ["Cl", "2i", 0.3304, 0.1117, 0.975]], "relaxed_in": "r²SCAN+rVV10", "before_relaxation": {"source": "a measured one from the Crystallography Open Database", "space_group": "P-1", "cell": {"a": 7.539, "b": 9.795, "c": 10.516, "alpha": 99.81, "beta": 97.35, "gamma": 100.5}, "sites": [["Mn", "2i", 0.2038, 0.1131, 0.4881], ["C", "2i", 0.0043, 0.3305, 0.1496], ["C", "2i", 0.008, 0.2359, 0.2332], ["C", "2i", 0.0869, 0.9026, 0.8086], ["C", "2i", 0.0956, 0.7148, 0.9743], ["C", "2i", 0.1639, 0.4008, 0.4197], ["C", "2i", 0.1876, 0.9434, 0.933], ["C", "2i", 0.1928, 0.851, 0.0167], ["C", "2i", 0.2732, 0.4416, 0.5503], ["C", "2i", 0.3275, 0.5826, 0.6116], ["C", "2i", 0.419, 0.3721, 0.7239], ["C", "2i", 0.4322, 0.6182, 0.7351], ["C", "2i", 0.4769, 0.5109, 0.7915], ["N", "2i", 0.0379, 0.8947, 0.4103], ["N", "2i", 0.0921, 0.7964, 0.3568], ["N", "2i", 0.1093, 0.272, 0.3639], ["N", "2i", 0.1424, 0.7012, 0.3054], ["N", "2i", 0.3191, 0.3373, 0.6062], ["N", "2i", 0.3753, 0.0411, 0.6371], ["N", "2i", 0.3927, 0.0842, 0.3496], ["N", "2i", 0.4904, 0.9787, 0.6409], ["H", "2i", 0.0688, 0.4237, 0.1768], ["H", "2i", 0.0831, 0.9674, 0.7536], ["H", "2i", 0.0972, 0.6513, 0.0307], ["H", "2i", 0.1337, 0.4708, 0.3766], ["H", "2i", 0.2607, 0.8801, 0.1004], ["H", "2i", 0.2939, 0.6528, 0.5702], ["H", "2i", 0.452, 0.3003, 0.7633], ["H", "2i", 0.4541, 0.4692, 0.1251], ["H", "2i", 0.4708, 0.7123, 0.7782], ["Cl", "2i", 0.3098, 0.1165, 0.9828]]}}, "values": {"formation_energy_eV_per_atom": 0.059, "energy_above_hull_meV_per_atom": 336, "cohesive_energy_eV_per_atom": 4.99, "band_gap_eV": 0.72, "gap_is_direct": true, "least_direct_gap_eV": 0.72, "density_g_per_cm3": 1.73, "volume_Å3_per_atom": 10.99, "magnetic_order": "antiferromagnetic", "kind_of_order_is_decided_in_this_method": true, "net_moment_μB_per_formula_unit": 0.0, "covalent_groups_of_non_metals_per_formula_unit": {"C12H9ClN2": 1, "N3": 2}, "dimensions_of_bonding": 1, "is_polar": false, "nearest_neighbours_Å": {"C–H": 1.08, "N–N": 1.16, "C–N": 1.29, "C–C": 1.38, "C–Cl": 1.74, "Mn–N": 2.14}, "neighbours": {"Mn": "6 N at 2.14 to 2.31 Å [1 more N at 2.89 Å]", "C1, C3, C4, C7, C9, C11 and C12": "1 H at 1.08 Å and 2 C at 1.38 to 1.40 Å (C–C–C 118 to 121°)", "C2 and C8": "2 C at 1.39 to 1.45 Å and 1 N at 1.35 to 1.41 Å", "C5 and C10": "1 H at 1.08 to 1.09 Å, 1 N at 1.29 to 1.33 Å and 1 C at 1.39 to 1.45 Å (N–C–C 121 to 122°)", "C6": "2 C at 1.38 and 1.39 Å (122° apart) and 1 Cl at 1.74 Å", "N1": "1 N at 1.20 Å and 2 Mn at 2.19 and 2.21 Å", "N2 and N8": "2 N at 1.16 to 1.20 Å (178 to 180° apart)", "N3 and N5": "2 C at 1.29 to 1.41 Å (118 to 119° apart) and 1 Mn at 2.27 to 2.31 Å", "N4": "1 N at 1.16 Å", "N6 and N7": "1 N at 1.17 to 1.18 Å and 1 Mn at 2.14 to 2.15 Å (N–N–Mn 117 to 144°)", "H1, H2, H3, H4, H5, H6, H7, H8 and H9": "1 C at 1.08 to 1.09 Å", "Cl": "1 C at 1.74 Å"}, "shortest_distances_of_other_pairs_Å": {"Mn–Mn": 3.49}, "lowest_mixture_of_other_formulas": [{"formula": "C3H6N6", "space_group": "P2_1/c", "share_of_atoms": 0.484, "formation_energy_eV_per_atom": -0.23}, {"formula": "C", "share_of_atoms": 0.29}, {"formula": "Mn(NH3)2Cl2", "space_group": "C2/m", "share_of_atoms": 0.177, "formation_energy_eV_per_atom": -0.808, "structure_is_from": "the Materials Project"}, {"formula": "MnN", "space_group": "Fm-3m", "share_of_atoms": 0.032, "formation_energy_eV_per_atom": -0.664, "structure_is_from": "the Materials Project"}, {"formula": "N2", "space_group": "P4_2/mnm", "share_of_atoms": 0.016, "formation_energy_eV_per_atom": -0.047, "structure_is_from": "the Materials Project"}], "energy_above_that_mixture_meV_per_atom": 336}, "measured": ["Measured at an unlisted temperature: a = 7.539 Å, b = 9.795 Å, c = 10.516 Å, α = 99.81°, β = 97.35° and γ = 100.50° (Inorganic Chemistry, 2003; COD 4313702). The relaxed volume is 8.2% smaller. In the measured cell, the relaxed fractional coordinates put the farthest atom 0.56 Å from its measured place."], "notes_on_the_results": {"notes": ["DFT reaches this structure both by itself and after a learned potential has taken the relaxation's first steps. No distortion of lower symmetry was looked for, except any that an order of spins or orbitals brings, so the crystal may be unstable against one.", "Its volume ends 8% smaller than in the measured structure from which it began. The calculation leaves out thermal and zero-point expansion.", "Through its 6 N, Mn shares an edge with 1 Mn. That count leaves out C and Cl.", "The strongest bonds, judged by their lengths, form chains, and the shortest contact between those is N–H at 2.26 Å. Between atoms other than H it is C–N at 3.11 Å."]}, "run_times": {"relaxation_and_ground_state": ["The learned potential PET-OMat, first guess at the structure, which DFT may not use (62 atoms): 23 s on 4 vCPUs (Intel Xeon).", "r²SCAN+rVV10 single point, 33 runs (spin-polarised): from 13 s (62 atoms, 12 k-points) to 87 s (62 atoms, 96 k-points) on 16 vCPUs (AMD EPYC), summing to 20 min.", "r²SCAN+rVV10 relaxation, 9 runs (spin-polarised): from 21 s (62 atoms, 18 k-points, 2 steps) to 5.0 min (62 atoms, 60 k-points, 20 steps) on 16 vCPUs (AMD EPYC), summing to 20 min.", "r²SCAN+rVV10 single point with band energies, 2 runs (124 atoms, 36 k-points, spin-polarised): 96 s (bands at 45 k-points) and 5.2 min (bands at 97 k-points) on 16 vCPUs (AMD EPYC).", "Together these used 12 vCPU-hours."]}}